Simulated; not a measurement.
{"formula": "Zr3Co2Ru", "space_group": "P4/mmm", "property": "Mössbauer parameters", "of": {"nucleus": "99Ru"}, "method": {"name": "r²SCAN", "program": "dft", "known_error": "In our tests its isomer shifts missed 11 measured ones by 0.06 mm/s on average, of a range of 1.9."}, "notes": ["The parameters are for atoms at rest. Velocities are for the γ ray of 89.4 keV. The coupling is eQVzz, for the excited level's tabulated quadrupole moment Q of +231 mb (Stone, IAEA, INDC(NDS)-0833, 2021).", "The hyperfine field rests on the calculated magnetic order, leaves out its orbital and dipolar parts, which can be as large, and isn't given as a value. In our tests on two oxides, with parallel spins, it was 0.9 and 2.9 times the measured one.", "The isomer shift is against Ru metal, from the density at the nucleus by a straight line that is fitted to the measured shifts of 11 sites. Four of those are complex ions, which we calculated in salts of our own choice. We haven't compared this nucleus's calculated couplings with measured ones.", "The gradients are those of the magnetic state, whose order, uneven filling of the orbitals or slight distortion can give a site a gradient or an asymmetry that the structure's symmetry forbids.", "The remaining notes are on the crystal's structure and ground state.", "r²SCAN puts the magnetic metals Cr, Fe and Co too low in energy beside many of their compounds, so one that has been made can seem unstable, most of all where that element is among its competing phases.", "r²SCAN can give a metal moments that are too large, or that the real one lacks, and can choose the wrong order."], "structure": {"cell": {"a": 3.223, "c": 9.71}, "sites": [["Zr", "1a", 0, 0, 0], ["Zr", "2g", 0, 0, 0.3303], ["Co", "2h", 0.5, 0.5, 0.1663], ["Ru", "1d", 0.5, 0.5, 0.5]], "relaxed_in": "r²SCAN", "starting_structure": "a calculated one from the Alexandria database"}, "values": {"sites": {"Ru": {"isomer_shift_mm_per_s": 0.01, "quadrupole_coupling_mm_per_s": -0.02, "Vzz_1e21_V_per_m2": -0.21, "asymmetry": 0, "Vzz_axis": "along c", "contact_hyperfine_field_T": null}}}, "ground_state": {"method": "r²SCAN", "program": "dft", "energy_above_hull_meV_per_atom": 6, "magnetic_order": "ferromagnetic"}, "notes_on_the_results": {"notes": ["At Ru the calculation gives a contact hyperfine field of +3.4 T, counted as positive along the crystal's net spin moment.", "By Löwdin's projections, Ru's d orbitals hold 7.42 electrons, and dxy + dx²−y² − (dxz + dyz)/2 − dz² is +0.01, with z along the axis of Vzz. These counts move charge from anions to cations, so they compare only between sites with like neighbours, and to about 0.03 electron. A positive imbalance makes Vzz more positive, but uneven p orbitals, which aren't counted, often outweigh it."]}, "run_times": {"this_property": ["r²SCAN single point with electric field gradients, 2 runs (6 atoms, spin-polarised): 24 s (1,800 k-points) and 51 s (3,888 k-points) on 16 vCPUs (AMD EPYC).", "r²SCAN single point (6 atoms, 1,024 k-points, spin-polarised): 55 s on 4 vCPUs (AMD EPYC).", "Together these used 24 vCPU-minutes."]}}